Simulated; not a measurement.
{"formula": "Ba2ScO3F", "space_group": "I4mm", "property": "point defect", "of": {"defect": "Sc on Ba's site", "site": ["Ba", "2a", 0, 0, 0.275]}, "method": {"name": "r²SCAN supercell at one k-point, searched from several starting structures in PBEsol, corrected for its size, and set against HSE06's band edges", "program": "VASP 6.6.1, with our DFT code for the band edges and the permittivity, and pydefect 0.10.1 for the correction"}, "notes": ["Where Sc has a partly filled d or f shell, its levels are less sure, since r²SCAN misplaces such a shell.", "The remaining notes are on the crystal's structure and ground state.", "The gap in r²SCAN is typically 20 to 30% too narrow, by our tests."], "caution": "Some of these results are doubtful; see the notes after them.", "structure": {"cell": {"a": 4.148, "c": 13.523}, "sites": [["Ba", "2a", 0, 0, 0], ["Ba", "2a", 0, 0, 0.275], ["Sc", "2a", 0, 0, 0.6258], ["O", "2a", 0, 0, 0.4764], ["O", "4b", 0, 0.5, 0.1447], ["F", "2a", 0, 0, 0.8036]], "relaxed_in": "r²SCAN", "starting_structure": "a calculated one from the Materials Project"}, "values": {"host_band_gap_eV": 5.04, "stable_charges": [1, 0], "transition_levels": [{"charges": "+1/0", "above_valence_band_eV": 4.15, "below_conduction_band_eV": 0.89}], "formation_energy_with_fermi_level_at_valence_band_top_eV": {"+1": -1.77, "0": 2.38, "-1": 7.96, "-2": 13.1, "-3": 18.46}, "formation_energy_with_fermi_level_in_mid_gap_eV": 0.75, "growth_for_these_energies": {"favours_the_defect": "most", "chemical_potentials_from_elements_at_0_K_eV": {"Sc": -1.21, "Ba": 0.0}, "in_equilibrium_with": ["elemental Ba", "solid Ba₃Sc₂O₅F₂ from Alexandria", "solid Ba₃Sc₄O₉ (structure by analogy)"]}, "opposite_growth": {"chemical_potentials_from_elements_at_0_K_eV": {"Sc": -8.61, "Ba": -4.42}, "in_equilibrium_with": ["O₂ gas at 1000 K and 1 bar", "solid BaO from the Materials Project", "solid BaF₂ from the Materials Project"], "adds_to_formation_energy_eV": 2.99}, "unpaired_electrons": {"+1": 0, "0": 1}, "capture_of_a_carrier": {"charge_before": 0, "captures": "hole", "zero_phonon_line_eV": 4.15, "relaxation_energy_eV": 1.03, "mean_phonon_energy_meV": 50, "huang_rhys_factor": 20.6, "classical_barrier_to_nonradiative_capture_eV": 2.35, "emission_peak_if_radiative_eV": 3.12, "emission_width_at_300_K_eV": 0.62}}, "ground_state": {"method": "r²SCAN", "program": "our DFT code", "energy_above_hull_meV_per_atom": 0, "magnetic_order": "none"}, "notes_on_the_results": {"notes": ["Charges from +1 to −3 were calculated, in a supercell of 63 atoms whose images lie 11.1 Å apart. There, at one mean-value k-point, away from Γ, VASP relaxed 22 defect structures with PBEsol, and then, with r²SCAN, the best at each charge that the defect held. A relaxation stops, often at its first step in the second functional, once it is predicted to gain under 4 meV more in the first or 8 meV in the second, and that gain is counted. One that runs out of steps may have up to 50 meV left. The size correction (after Kumagai and Oba) uses a static permittivity of 12 to 21 by axis. Of two sites it is on the one that is lowest at a charge of +1, by 0.57 eV in PBEsol. Its other charges were started only there, and on another site its levels may differ.", "Aligned by the mean electrostatic potential, HSE06's valence-band top lies 0.72 eV below r²SCAN's, and its conduction-band bottom 0.35 eV above r²SCAN's, whose gap is 3.97 eV with the supercell's settings. Unless it is said below, a deep level stays put while those edges move, so its depth changes by that edge's shift.", "At a charge of +1, it has 4 O at 2.06 Å, where Ba had 5 O at 2.72 Å and 4 F at 2.96 Å (of which 1 O is now 3.13 Å away and 4 F are now 3.35 Å away), and lies 0.6 Å off the site. At a charge of 0, with one unpaired electron and 74% of the atoms' spin on one Sc, it has 4 O at 2.10 Å, where Ba had 5 O at 2.72 Å and 4 F at 2.96 Å (of which 1 O is now 3.73 Å away and 4 F are now 3.42 Å away), and lies 0.8 Å off the site.", "At a charge of 0 the defect can capture a hole from the valence-band top, which frees 4.15 eV. The atoms then move, by 5.0 amu^½ Å in mass-weighted distance, and give 1.03 eV to phonons, so the emission peaks at 3.12 eV. Of that relaxation, 0.44 eV is the correction for the cell's size, mostly for the ions' polarisation beyond it. The motion and its forces are only those within the cell. By the forces that set off that motion, the phonons' mean energy is 50 meV, and so the Huang–Rhys factor is 21. That makes the band 0.54 eV wide at half its height in the cold, and 0.62 eV at 300 K. The two states' parabolas cross 2.3 eV up, which is the classical barrier to capture without light. Any error in HSE06's gap passes into these energies. Stiff modes rule the phonons' mean energy, so the Huang–Rhys factor is a lower bound. The hole is taken from its band's edge, though by this method it first traps itself in this crystal, by 0.35 eV, which would lower the zero-phonon line by as much. In our tests in GaN, this method's emission peaks were 0.15 to 0.9 eV too low.", "F₂ and O₂ are taken as no richer than at 1000 K and 1 bar, and all else is at 0 K. With the Fermi level less than 1.77 eV above the valence-band top its energy is below zero, so it would form until it had pushed the Fermi level back.", "Only the nearest neighbours are listed, so longer bonds may be left out. HSE06 often makes so wide a gap too narrow, by a few tenths of an eV or, in the widest, by over 2 eV, so levels may lie further from one edge or both than is given, and one just inside the true gap may be missed. The edges' error also passes into the formation energies of charged states, and of those with a shallow or localised carrier.", "Another form of this crystal is 4 meV per atom lower, so this one may be unstable to a distortion that this supercell can't hold."], "on_the_method": {"known_error": "This sort of defect wasn't checked systematically, but donors' levels deeper than 0.1 eV were 0.4 eV from measured ones on average, and anion vacancies' 0.6 eV; formation energies were 0.5 eV off for Schottky and Frenkel pairs, nearly all in halides, and a like calculation of neutral oxygen vacancies was 0.8 eV off."}}, "run_times": {"this_property": ["Our DFT code, r²SCAN single point (7 atoms, 72 k-points): 5 s on 4 vCPUs (Intel Xeon).", "Our DFT code, HSE06 single point with band energies (7 atoms, 75 k-points, bands at 2 k-points): 17 s on 16 vCPUs (Intel Xeon).", "Our DFT code, r²SCAN single point with band energies (7 atoms, 147 k-points, bands at 4 k-points): 5 s on 4 vCPUs (Intel Xeon).", "Our DFT code, r²SCAN DFPT Γ-point phonons, permittivity and Born charges with their ground state (7 atoms, 72 k-points, further k-points of its own for the field's response): 31 s on 4 vCPUs (AMD EPYC).", "pydefect, finite-size charge corrections, 25 runs: 1 to 3 s each on 4 vCPUs (AMD EPYC), summing to 57 s.", "Its runs, timed or not, include those on the perfect crystal, and any on an element, but not those behind its hull of competing phases."]}}